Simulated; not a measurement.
{"formula": "Cs2RhBr5", "space_group": "I4mm", "property": "relaxed structure and formation energy", "method": {"name": "r²SCAN+rVV10", "program": "dft"}, "notes": ["A learned potential took the relaxation's first steps, and DFT finished it. No distortion of lower symmetry was looked for, except any that an order of spins or orbitals brings, so the crystal may be unstable against one.", "The hull is built from a list of measured and predicted phases of these elements, in the same method. Most of those were relaxed by a learned potential and then loosely by DFT, which in a few left the potential's cell as it was.", "In our tests the cohesive energies of 22 transition metals missed by 0.4 eV per atom on average, and a compound carries its elements' errors in proportion.", "A label such as Br1 counts that element's sites, in the structure's order.", "The formation energy is relative to bcc Cs, fcc Rh and solid Br₂.", "Our list of phases has no other structure of this formula, so none was compared."], "caution": "Some of these results are doubtful; see the notes after them.", "structure": {"cell": {"a": 7.663, "c": 9.957}, "sites": [["Cs", "4b", 0, 0.5, 0], ["Rh", "2a", 0, 0, 0.2317], ["Br", "2a", 0, 0, 0.9929], ["Br", "8c", 0.2281, 0.2281, 0.2497]], "relaxed_in": "r²SCAN+rVV10", "before_relaxation": {"source": "a calculated one from the Alexandria database", "space_group": "I4mm", "cell": {"a": 7.976, "c": 10.166}, "sites": [["Cs", "4b", 0, 0.5, 0], ["Rh", "2a", 0, 0, 0.2319], ["Br", "2a", 0, 0, 0.9958], ["Br", "8c", 0.221, 0.221, 0.25]]}}, "values": {"formation_energy_eV_per_atom": -1.249, "energy_above_hull_meV_per_atom": 105, "cohesive_energy_eV_per_atom": 3.1, "band_gap_eV": 0.86, "gap_is_direct": false, "least_direct_gap_eV": 0.89, "density_g_per_cm3": 4.36, "volume_Å3_per_atom": 36.54, "magnetic_order": "none", "dimensions_of_bonding": 3, "is_polar": true, "nearest_neighbours_Å": {"Rh–Br": 2.38, "Cs–Br": 3.68}, "neighbours": {"Cs": "10 Br (4 at 3.68, 4 at 3.69 and 2 at 3.83 Å)", "Rh": "5 Br (1 at 2.38 and 4 at 2.48 Å) [RhBr₅ square pyramid]", "Br1": "1 Rh at 2.38 Å and 4 Cs at 3.83 Å", "Br2": "1 Rh at 2.48 Å and 4 Cs (2 at 3.68 and 2 at 3.69 Å)"}, "lowest_mixture_of_other_formulas": [{"formula": "Cs3Rh2Br9", "space_group": "P6_3/mmc", "share_of_atoms": 0.875, "formation_energy_eV_per_atom": -1.253, "structure_is_from": "Alexandria"}, {"formula": "CsBr", "space_group": "Pm-3m", "share_of_atoms": 0.125, "formation_energy_eV_per_atom": -2.06, "structure_is_from": "the Materials Project"}], "energy_above_that_mixture_meV_per_atom": 105}, "notes_on_the_results": {"notes": ["No moments survive from a start with parallel spins.", "The band gap is indirect, from a point near k = (0.61, 0.39, 0) to the zone-boundary point k = (0, 0, 1). The least direct gap lies at the zone-boundary point k = (0, 0, 1). Here k is in the reciprocal axes of the conventional cell.", "In our tests on compounds of Rh, Ir, Pd, Pt or Au with oxygen or a halogen, so narrow a gap in r²SCAN+rVV10 was typically 45 to 65% narrower than HSE06's, which may itself be too wide."], "on_the_method": {"known_error": "On compounds with a large volume per atom in our tests, it missed measured formation enthalpies by 0.06 eV per atom and volumes by 1.7% on average. Its competing phases and elements may have used any of our builds. Put on one zero, their energies agreed within 0.13 meV per atom in nine of ten, but about one magnetic run in fifty ended in another state."}}, "run_times": {"relaxation_and_ground_state": ["The learned potential PET-MAD, first guess at the structure, which DFT may not use (8 atoms): 13 s on 4 vCPUs (AMD EPYC).", "r²SCAN+rVV10 single point (8 atoms, 3×3×3 k-mesh, spin-polarised): 17 s on 4 vCPUs (Intel Xeon).", "r²SCAN+rVV10 relaxation (8 atoms, 3×3×3 k-mesh, 6 steps): 18 s on 4 vCPUs (Intel Xeon).", "r²SCAN+rVV10 relaxation (8 atoms, 5×5×5 k-mesh, 4 steps): 16 s on 16 vCPUs (Intel Xeon).", "r²SCAN+rVV10 single point with band energies, 2 runs (8 atoms, 72 k-points): 14 s (bands at 15 k-points) and 22 s (bands at 58 k-points) on 4 vCPUs (Intel Xeon).", "Together these used 9.9 vCPU-minutes."]}}